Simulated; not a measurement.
{"formula": "FrTbO2", "space_group": "P6_3/mmc", "property": "relaxed structure and formation energy", "method": {"name": "r²SCAN", "program": "our DFT code", "known_error": "On compounds of trivalent lanthanides with 4f in the core in our tests, it missed measured volumes by 1.5% and five formation enthalpies by 0.1 eV per atom on average."}, "notes": ["DFT took every step of the relaxation. No distortion of lower symmetry was looked for, except any that an order of spins or orbitals brings, so the crystal may be unstable against one.", "The values with spin–orbit coupling rest on a further run, with no atom moved. All the others leave it out.", "The hull is built from a list of measured and predicted phases of these elements, in the same method. Most of those were relaxed by a learned potential and then loosely by DFT, which in a few left the potential's cell as it was.", "Our list of phases has no other structure of this formula, so none was compared.", "Nearly all the compounds of Fr from which the hull is built are copies of like elements' compounds, so a missing competing phase is likelier than usual.", "Tb is calculated as trivalent, with its 4f electrons held in the core, so their moment and levels are left out. Its PAW file is pslibrary's, regenerated with an added f projector that was set by agreement with VASP.", "Holding 4f in the core leaves false steps in formation energy from one lanthanide to the next. In our tests against measurement, and relative to La₂O₃, the sesquioxides in plain r²SCAN are bound too weakly by 0.4 eV for each Pr, 0.25 for Nd and 0.1 for Sm, and too strongly by up to 0.1 for Tb to Er and 0.2 for Tm. Gd's and Lu's, with 4f in the valence, are 0.15 and 0.2 too weak on that scale. The steps are smaller in alloys. The energy above the hull mostly cancels these steps. A frozen 4f shell overstates the lanthanides' contraction. In our r²SCAN tests against measured cells, insulators' volumes were typically 2% too large with Pr or Nd and 1 to 2% too small with Dy to Tm, against 0.5% too large with Y, La or Lu. Tb's filled 4f level can really lie above the anions' bands, and narrow the gap greatly. Tb₂O₃'s measured optical gap is 3.8 eV (quoted by Gillen et al., arXiv:1208.0503), while in our test HSE06 gave 5.1 with Tb's 4f shell frozen.", "Francium has no stable isotope, so this crystal is radioactive.", "The gap in r²SCAN is usually too narrow, unless a real 4f level lies inside it.", "Its values with spin–orbit coupling are our DFT code's without it, plus the changes that VASP finds in r²SCAN, since our DFT code can't add it with our PAW files that hold 4f electrons in the core."], "structure": {"cell": {"a": 3.591, "c": 13.923}, "sites": [["Fr", "2c", "1/3", "2/3", 0.25], ["Tb", "2a", 0, 0, 0], ["O", "4f", "1/3", "2/3", 0.5801]], "relaxed_in": "r²SCAN", "before_relaxation": {"source": "a guess, made by putting other elements into another crystal's structure, with its cell estimated from like compounds, by learned potentials and a fit to DFT's volumes", "space_group": "P6_3/mmc", "cell": {"a": 3.609, "c": 13.927}, "sites": [["Fr", "2c", "1/3", "2/3", 0.25], ["Tb", "2a", 0, 0, 0], ["O", "4f", "1/3", "2/3", 0.5826]]}}, "values": {"formation_energy_eV_per_atom": -2.792, "energy_above_hull_meV_per_atom": 24, "band_gap_eV": 3.17, "gap_is_direct": false, "least_direct_gap_eV": 3.4, "density_g_per_cm3": 8.84, "volume_Å3_per_atom": 19.43, "magnetic_order_without_4f_moments": "none", "formation_energy_with_spin_orbit_eV_per_atom": -2.787, "band_gap_with_spin_orbit_eV": 3.09, "least_direct_gap_with_spin_orbit_eV": 3.33, "dimensions_of_bonding": 3, "is_polar": false, "nearest_neighbours_Å": {"Tb–O": 2.35, "Fr–O": 3.15}, "neighbours": {"Fr": "6 O at 3.15 Å [distorted FrO₆ trigonal prism]", "Tb": "6 O at 2.35 Å [TbO₆ octahedron, angles 81 to 99°]", "O": "3 Tb at 2.35 Å and 3 Fr at 3.15 Å"}, "shortest_distances_of_other_pairs_Å": {"Fr–Fr": 3.59, "Tb–Tb": 3.59}, "lowest_mixture_of_other_formulas": [{"formula": "Tb2O3", "space_group": "Ia-3", "share_of_atoms": 0.625, "formation_energy_eV_per_atom": -3.871, "structure_is_from": "the Materials Project"}, {"formula": "Fr2O", "space_group": "R-3m", "share_of_atoms": 0.375, "formation_energy_eV_per_atom": -1.058, "structure_is_by_analogy": true}], "energy_above_that_mixture_meV_per_atom": 24}, "notes_on_the_results": {"notes": ["Through its 6 O, Tb shares edges with 6 Tb. That count leaves out Fr.", "The formation energy is relative to bcc Fr (a calculated form, as the solid has never been made), hcp Tb (taken without spin, though weak 5d moments would lower that metal by about 20 meV per atom in r²SCAN with 4f frozen) and O₂ molecules.", "The relaxed crystal is itself among the listed phases, one built by analogy with a form of CsYO₂.", "No moments survive from a start with parallel spins.", "The band gap is indirect, from Γ to M. The least direct gap lies at M.", "In VASP's r²SCAN, the gap with spin–orbit coupling is 3.10 eV, against 3.18 eV without it."]}, "run_times": {"relaxation_and_ground_state": ["Our DFT code, r²SCAN single point, 2 runs (8 atoms): 19 s (363 k-points) and 29 s (98 k-points, spin-polarised) on 4 vCPUs (Intel Xeon).", "Our DFT code, r²SCAN relaxation (8 atoms, 98 k-points, 6 steps): 42 s on 4 vCPUs (Intel Xeon).", "Our DFT code, r²SCAN single point with band energies, 2 runs (8 atoms, 98 k-points): 12 s (bands at 8 k-points) and 16 s (bands at 53 k-points) on 4 vCPUs (Intel Xeon)."]}}